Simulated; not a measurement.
{"material": "amorphous Ga₂Ti₂O₇ on GaN", "family": "amorphous insulators on GaN and silicon carbide", "design": {"channel": "GaN", "host": "Ti", "guest": "Ga", "share": 0.5, "nitrogen": 0}, "what": "one cell of amorphous Ga₂Ti₂O₇", "formula": "Ga20Ti20O70", "method": "Quenched from the melt with the learned potential PET-MAD, which also gave the vibrations, and relaxed with its cell in r²SCAN (our DFT code). The gap with vibrations is from one snapshot, so its difference from the gap at rest is noisy. A gap is at Γ. It passes over one filled level for every 20 anions, and up to as many empty ones that are spread over fewer than ten atoms. The optical permittivity is from r²SCAN in VASP.", "check_against_measurements": {"summary": "Barriers for holes were compared with 18 photoemission values from three groups, mostly of simple oxides on GaN. A change of insulator within one group's values was 0.63 eV off, against 1.03 eV for predicting no change, but among the metal oxides alone it was hardly better than predicting no change. Barriers for electrons failed the same check (1.6 eV off, no better than no change), and oxynitrides, the interface's own dipole and the other properties are unchecked.", "properties": {"barrier for holes": {"bar": "missed, with an error in a change of 0.63 eV, where 0.5 was allowed and predicting no change gives 1.03", "least_change_taken_as_resolved": "0.65 eV"}}, "failed": {"barrier for electrons": "an error in a change of 1.63 eV, against a bar of 0.50 and 1.60 for predicting no change"}}, "known_limit": "Against 12 measured cases on GaN and SiC, ten of this method's conduction edges were within about 0.8 eV, as often high as low. MgO's was about 3 eV too low, and that of an oxide of Al and Ti 1.5 eV too high. So a change in the barrier for electrons between insulators was no better than predicting none.", "caveats": ["By our own rule, a cell is partly crystallised if its cations' strongest Bragg peak is over half a perfect crystal's. Glassy ones have 0.15 to 0.4 of it, and some lie between.", "The hybrid's gaps of these glasses can miss those of real films by about 2 eV either way. Silica's is 9.9 eV against a measured 8.9 (Afanas'ev and Stesmans, 2000), and MgO's barriers on GaN are 2.3 eV for holes and 0.1 for electrons, against a measured 1.2 and 2.8 (Supardan and colleagues, 2019)."], "quench_ps": 14.7, "partly_crystallised": false, "density_g_cm3": 4.01, "optical_permittivity_zz": 3.929, "gap_ev": {"r2scan": 3.541, "hse06": 4.833, "dielectric_dependent_pbe0": 5.651, "dielectric_dependent_pbe0_with_vibrations": 5.528}, "cations": {"Ga": {"anions_around": 4.35, "median_bond_angstrom": 1.87}, "Ti": {"anions_around": 5.2, "median_bond_angstrom": 1.936}}, "largest_force_left_ev_angstrom": 0.049, "structure_from_learned_potential": {"lattice_angstrom": [[11.313, 0.0, 0.0], [0.0, 11.313, 0.0], [0.0, 0.0, 11.313]], "sites_fractional": [["Ga", 0.4621, 0.0509, 0.9021], ["O", 0.1681, 0.0757, 0.0411], ["O", 0.3952, 0.718, 0.6967], ["Ti", 0.4067, 0.3735, 0.921], ["O", 0.432, 0.7193, 0.9813], ["Ti", 0.0533, 0.8567, 0.5674], ["O", 0.5985, 0.8036, 0.8158], ["O", 0.2441, 0.1478, 0.3953], ["Ti", 0.6971, 0.444, 0.0127], ["O", 0.5713, 0.6963, 0.2438], ["O", 0.3364, 0.4738, 0.0306], ["O", 0.6004, 0.0834, 0.9931], ["O", 0.5708, 0.2819, 0.5747], ["Ti", 0.9399, 0.309, 0.0601], ["O", 0.8019, 0.3472, 0.6518], ["Ga", 0.208, 0.1932, 0.9198], ["O", 0.9667, 0.213, 0.7982], ["Ti", 0.7441, 0.2507, 0.5408], ["O", 0.4454, 0.4679, 0.8016], ["O", 0.6838, 0.4588, 0.1816], ["Ti", 0.3532, 0.5692, 0.7132], ["O", 0.6988, 0.1009, 0.5905], ["O", 0.3706, 0.8949, 0.389], ["Ti", 0.2755, 0.6545, 0.0074], ["O", 0.338, 0.7512, 0.1775], ["Ga", 0.5187, 0.412, 0.4897], ["O", 0.6629, 0.1936, 0.1857], ["Ga", 0.0683, 0.811, 0.8827], ["O", 0.7971, 0.6642, 0.1343], ["Ti", 0.9913, 0.6484, 0.3999], ["O", 0.697, 0.5703, 0.9216], ["O", 0.3571, 0.933, 0.8273], ["Ti", 0.2443, 0.9832, 0.7167], ["Ga", 0.3221, 0.0299, 0.4764], ["Ti", 0.7326, 0.6086, 0.2653], ["O", 0.9568, 0.9847, 0.6394], ["Ga", 0.0079, 0.036, 0.0486], ["Ga", 0.1432, 0.3999, 0.7332], ["O", 0.3602, 0.0814, 0.6323], ["O", 0.7556, 0.878, 0.6224], ["O", 0.5575, 0.0417, 0.7625], ["O", 0.145, 0.2705, 0.636], ["Ga", 0.4392, 0.7904, 0.8322], ["O", 0.0983, 0.3034, 0.018], ["O", 0.1248, 0.8428, 0.7311], ["Ti", 0.9641, 0.6205, 0.0939], ["Ga", 0.542, 0.0933, 0.1482], ["O", 0.3788, 0.1926, 0.9263], ["O", 0.7967, 0.702, 0.3915], ["O", 0.1936, 0.9556, 0.5554], ["Ga", 0.5271, 0.1198, 0.6186], ["Ga", 0.1915, 0.4198, 0.0908], ["O", 0.9518, 0.9595, 0.1743], ["Ga", 0.5006, 0.6514, 0.3936], ["O", 0.2428, 0.3443, 0.85], ["O", 0.9768, 0.7168, 0.5532], ["Ga", 0.6341, 0.3247, 0.2672], ["O", 0.406, 0.1619, 0.2008], ["O", 0.9354, 0.2917, 0.2104], ["O", 0.021, 0.3341, 0.4385], ["O", 0.546, 0.9444, 0.2272], ["Ti", 0.5549, 0.9346, 0.3866], ["Ti", 0.0275, 0.8796, 0.2826], ["O", 0.7847, 0.3136, 0.9336], ["O", 0.2373, 0.3435, 0.2209], ["O", 0.3371, 0.6449, 0.3913], ["O", 0.4877, 0.3395, 0.3412], ["O", 0.5592, 0.3698, 0.9875], ["Ti", 0.5027, 0.804, 0.1252], ["Ga", 0.7199, 0.7902, 0.4961], ["O", 0.9984, 0.4494, 0.7851], ["O", 0.1279, 0.7854, 0.4097], ["O", 0.786, 0.0603, 0.8217], ["O", 0.8105, 0.823, 0.8542], ["O", 0.1655, 0.0887, 0.7974], ["Ti", 0.8851, 0.3434, 0.7881], ["O", 0.8731, 0.1602, 0.483], ["Ga", 0.7448, 0.1441, 0.9559], ["Ga", 0.6947, 0.933, 0.7648], ["O", 0.2555, 0.6181, 0.8606], ["Ga", 0.2575, 0.5229, 0.4798], ["O", 0.9572, 0.9269, 0.4286], ["Ga", 0.8995, 0.3706, 0.3448], ["O", 0.8893, 0.5289, 0.3138], ["O", 0.999, 0.7231, 0.239], ["O", 0.4973, 0.0663, 0.4583], ["O", 0.8928, 0.1482, 0.0282], ["Ti", 0.7099, 0.7388, 0.9279], ["O", 0.7155, 0.9459, 0.4089], ["O", 0.9977, 0.9561, 0.9083], ["Ti", 0.3394, 0.2608, 0.3019], ["O", 0.8997, 0.47, 0.0485], ["O", 0.6364, 0.8213, 0.0474], ["O", 0.2777, 0.3639, 0.4477], ["O", 0.133, 0.5714, 0.0938], ["Ti", 0.8347, 0.0129, 0.5178], ["O", 0.4146, 0.9577, 0.0488], ["O", 0.9787, 0.7005, 0.9633], ["Ga", 0.2553, 0.9385, 0.0796], ["O", 0.6074, 0.5331, 0.4159], ["O", 0.5568, 0.7855, 0.4738], ["Ga", 0.9489, 0.0522, 0.7862], ["O", 0.2077, 0.524, 0.644], ["O", 0.195, 0.8085, 0.9922], ["O", 0.1095, 0.5538, 0.4132], ["Ti", 0.2725, 0.7893, 0.3229], ["O", 0.1829, 0.912, 0.2288], ["O", 0.744, 0.3319, 0.3932], ["Ti", 0.1513, 0.2658, 0.4832], ["O", 0.417, 0.5146, 0.5626]]}, "structure_after_r2scan": {"lattice_angstrom": [[11.139, -0.094, 0.244], [-0.094, 11.251, -0.039], [0.244, -0.039, 11.479]], "sites_fractional": [["Ga", 0.4619, 0.0532, 0.9026], ["O", 0.1665, 0.0754, 0.0363], ["O", 0.3974, 0.7219, 0.6996], ["Ti", 0.4088, 0.3766, 0.9143], ["O", 0.4302, 0.7178, 0.9795], ["Ti", 0.0516, 0.8576, 0.5701], ["O", 0.5986, 0.8085, 0.8145], ["O", 0.245, 0.1452, 0.4026], ["Ti", 0.698, 0.445, 0.0151], ["O", 0.5673, 0.7029, 0.2501], ["O", 0.3342, 0.4721, 0.0257], ["O", 0.5995, 0.0842, 0.99], ["O", 0.5712, 0.2831, 0.5719], ["Ti", 0.9416, 0.3089, 0.0566], ["O", 0.8062, 0.3479, 0.6509], ["Ga", 0.2075, 0.1945, 0.9142], ["O", 0.9666, 0.218, 0.8068], ["Ti", 0.7492, 0.2547, 0.5386], ["O", 0.4521, 0.4763, 0.7979], ["O", 0.6784, 0.4574, 0.1831], ["Ti", 0.356, 0.5711, 0.7128], ["O", 0.7001, 0.1043, 0.5897], ["O", 0.3721, 0.894, 0.3819], ["Ti", 0.2697, 0.6536, 0.0062], ["O", 0.3363, 0.7452, 0.1755], ["Ga", 0.517, 0.4098, 0.4878], ["O", 0.666, 0.1927, 0.1797], ["Ga", 0.0614, 0.809, 0.8867], ["O", 0.7944, 0.6624, 0.1443], ["Ti", 0.9893, 0.6532, 0.4022], ["O", 0.7057, 0.5674, 0.9196], ["O", 0.3531, 0.9347, 0.83], ["Ti", 0.2435, 0.9775, 0.7192], ["Ga", 0.3268, 0.0278, 0.4771], ["Ti", 0.7306, 0.602, 0.2742], ["O", 0.9605, 0.9916, 0.6392], ["Ga", 0.0031, 0.0358, 0.0505], ["Ga", 0.1419, 0.402, 0.7358], ["O", 0.3606, 0.0794, 0.6325], ["O", 0.7551, 0.882, 0.6203], ["O", 0.5581, 0.046, 0.7617], ["O", 0.1296, 0.2753, 0.6354], ["Ga", 0.436, 0.7923, 0.8359], ["O", 0.1041, 0.3056, 0.0139], ["O", 0.1201, 0.8422, 0.7348], ["Ti", 0.9581, 0.6189, 0.103], ["Ga", 0.5422, 0.0908, 0.145], ["O", 0.3782, 0.1948, 0.9248], ["O", 0.7979, 0.696, 0.3992], ["O", 0.2013, 0.9449, 0.5595], ["Ga", 0.5282, 0.119, 0.618], ["Ga", 0.1921, 0.4174, 0.0997], ["O", 0.9505, 0.9629, 0.1805], ["Ga", 0.496, 0.6515, 0.4], ["O", 0.2492, 0.3418, 0.8359], ["O", 0.9715, 0.7183, 0.5564], ["Ga", 0.6372, 0.3198, 0.2676], ["O", 0.4046, 0.1587, 0.2019], ["O", 0.9459, 0.2914, 0.2055], ["O", 0.0206, 0.3391, 0.4351], ["O", 0.5535, 0.9439, 0.2218], ["Ti", 0.5605, 0.9304, 0.3803], ["Ti", 0.0269, 0.8834, 0.2832], ["O", 0.7837, 0.3137, 0.9337], ["O", 0.2344, 0.3396, 0.2254], ["O", 0.3313, 0.6456, 0.3925], ["O", 0.4881, 0.3326, 0.345], ["O", 0.5576, 0.3726, 0.9839], ["Ti", 0.5053, 0.8008, 0.1269], ["Ga", 0.7188, 0.7917, 0.4979], ["O", 0.9964, 0.4551, 0.7923], ["O", 0.1243, 0.7852, 0.4086], ["O", 0.7916, 0.0587, 0.8212], ["O", 0.8194, 0.8136, 0.8397], ["O", 0.1578, 0.0872, 0.7951], ["Ti", 0.8826, 0.3458, 0.7881], ["O", 0.8798, 0.1635, 0.481], ["Ga", 0.7469, 0.1448, 0.9528], ["Ga", 0.6957, 0.9381, 0.7622], ["O", 0.2521, 0.6157, 0.8612], ["Ga", 0.2509, 0.5245, 0.483], ["O", 0.9615, 0.9287, 0.4329], ["Ga", 0.9063, 0.3718, 0.3376], ["O", 0.8922, 0.5295, 0.3034], ["O", 0.0001, 0.7261, 0.2409], ["O", 0.5033, 0.061, 0.4574], ["O", 0.8892, 0.1481, 0.0307], ["Ti", 0.71, 0.7354, 0.9135], ["O", 0.721, 0.9442, 0.4086], ["O", 0.991, 0.9548, 0.9132], ["Ti", 0.3376, 0.2583, 0.3031], ["O", 0.8939, 0.4669, 0.052], ["O", 0.6412, 0.8112, 0.0428], ["O", 0.2745, 0.3655, 0.4503], ["O", 0.13, 0.5676, 0.0996], ["Ti", 0.8383, 0.0157, 0.5198], ["O", 0.4159, 0.9557, 0.0487], ["O", 0.9751, 0.6971, 0.9725], ["Ga", 0.2526, 0.9403, 0.0765], ["O", 0.6065, 0.5332, 0.4083], ["O", 0.5545, 0.7868, 0.4765], ["Ga", 0.9618, 0.0542, 0.7883], ["O", 0.2077, 0.527, 0.6459], ["O", 0.1906, 0.8081, 0.993], ["O", 0.1033, 0.5542, 0.4189], ["Ti", 0.2712, 0.7878, 0.3193], ["O", 0.1858, 0.9141, 0.2284], ["O", 0.7472, 0.3304, 0.3895], ["Ti", 0.1443, 0.2651, 0.4851], ["O", 0.4203, 0.522, 0.558]]}, "run_times": ["r²SCAN and HSE06 on the channel's crystal in our DFT code (4 atoms): 11 s on 16 vCPUs (Intel Xeon).", "melt, quench and vibrations of the glass with PET-MAD, 6 runs (110 atoms): 2,395 to 4,242 s each on 4 vCPUs (AMD EPYC).", "r²SCAN relaxation of the glass in our DFT code, 6 runs (110 atoms): 220 to 949 s each on 16 vCPUs (AMD EPYC, Intel Xeon).", "levels of the glass in our DFT code, once with HSE06 and twice with dielectric-dependent PBE0, 6 runs (110 atoms): 337 to 811 s each on 16 vCPUs (AMD EPYC, Intel Xeon).", "melt and quench of the insulator on the channel with PET-MAD, 10 runs (298 atoms): 1,313 to 3,995 s each on 16 vCPUs (AMD EPYC).", "r²SCAN relaxation of the stack in our DFT code, 10 runs (388 atoms): 350 to 1,284 s each on 16 vCPUs (AMD EPYC, Intel Xeon)."]}